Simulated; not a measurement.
{"formula": "C2H5N4Cl", "space_group": "P2_1", "property": "orbital make-up of the electronic states", "method": {"name": "r²SCAN+rVV10, with Löwdin's projections of the states", "program": "our DFT code", "known_error": "In our tests on 61 crystals, our DFT code and VASP agreed within 0.05 eV on a centre and 1 point on a share nine times in ten, but another choice of orbitals often changes a share by 10 to 60% of itself, and typically moves a centre by 0.1 eV, or by 0.3 for an early metal's d and 0.7 for a metal's p."}, "notes": ["Our DFT code projects the states on free atoms' orbitals, made orthogonal by Löwdin's method, and our own script averages over energy, so counts and shares are approximate.", "A shell's centre is the mean energy of the middle 80% of its filled states, over all its element's atoms, and its marks are the means around their 10% and 90% points. Its count includes its share of the bonds, so a formally empty shell has one too.", "Energies are from the valence-band top, and states are counted down to −12 eV. A shell may have gaps between its marks, so its centre is a mean and needn't be a level. Weight in a distant band can pull a mark far out, and the centre too.", "The shares of the highest filled and the lowest empty state are means over any states that are degenerate with them. Those within 0.3 eV can differ, since a flatter band nearby can outweigh that state.", "The rest of the states lies in shells that aren't named, such as most elements' outer s, or in no orbital, as between the atoms.", "The remaining notes are on the crystal's structure and ground state.", "In a crystal of molecules, the gap in r²SCAN+rVV10 was typically 35 to 45% narrower than by G₀W₀ in our tests."], "caution": "Some of these results are doubtful; see the notes after them.", "structure": {"cell": {"a": 4.969, "b": 7.049, "c": 7.39, "beta": 90.3}, "sites": [["C", "2a", 0.0472, 0, 0.354], ["C", "2a", 0.0664, 0.8299, 0.2649], ["H", "2a", 0.1771, 0.0647, 0.4535], ["H", "2a", 0.2104, 0.7151, 0.2698], ["H", "2a", 0.2678, 0.7125, 0.6818], ["H", "2a", 0.3164, 0.2446, 0.072], ["H", "2a", 0.333, 0.0865, 0.9013], ["N", "2a", 0.1512, 0.3255, 0.8459], ["N", "2a", 0.1766, 0.5824, 0.7119], ["N", "2a", 0.2127, 0.1827, 0.9672], ["N", "2a", 0.3026, 0.478, 0.8325], ["Cl", "2a", 0.4611, 0.4221, 0.3209]], "relaxed_in": "r²SCAN+rVV10", "starting_structure": "a measured one from the Crystallography Open Database"}, "values": {"filled_shells": {"C 2p": {"electrons_per_atom": 2.8, "centre_eV": -4.97, "lower_mark_eV": -9.9, "upper_mark_eV": -1.0}, "H 1s": {"electrons_per_atom": 0.6, "centre_eV": -6.83, "lower_mark_eV": -10.3, "upper_mark_eV": -4.1}, "N 2p": {"electrons_per_atom": 3.3, "centre_eV": -5.26, "lower_mark_eV": -10.5, "upper_mark_eV": -0.7}, "Cl 3p": {"electrons_per_atom": 5.7, "centre_eV": -0.36, "lower_mark_eV": -1.0, "upper_mark_eV": -0.1}}, "shares_within_0.3_eV_of_the_valence_band_top_percent": {"Cl 3p": 75, "N 2p": 20, "C 2p": 3, "the rest": 2}, "shares_within_0.3_eV_of_the_conduction_band_bottom_percent": {"N 2p": 80, "C 2p": 13, "H 1s": 2, "Cl 3p": 1, "the rest": 4}, "shares_of_the_highest_filled_state_percent": {"Cl 3p": 62, "N 2p": 34, "C 2p": 2, "the rest": 1}, "shares_of_the_lowest_empty_state_percent": {"N 2p": 79, "C 2p": 13, "H 1s": 2, "Cl 3p": 1, "the rest": 4}}, "ground_state": {"method": "r²SCAN+rVV10", "program": "our DFT code", "energy_above_hull_meV_per_atom": 339, "magnetic_order": "none"}, "notes_on_the_results": {"notes": ["What a shell has below the lowest energy that is counted, as in the 2s bands of N, O and F, is left out, so its count can be short. That limit may run through a band here, so the marks and centres of H 1s and N 2p may depend on it.", "The remaining notes are on the crystal's structure and ground state.", "Another structure of this formula, a measured one (COD 4504589) in space group P2_1/c, made of separate Cl and C₂H₅N₄ groups whose atoms are bonded differently, lies 57 meV per atom below the crystal."]}, "run_times": {"this_property": ["Our DFT code, r²SCAN+rVV10 single point with density of states (24 atoms, 80 k-points, 704-point k-mesh for the density of states): 61 s on 16 vCPUs (Intel Xeon)."]}}